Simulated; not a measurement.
{"formula": "Sb2S3", "space_group": "Pnma", "property": "the electronic and static permittivities, Born charges and optical vibrations at Γ", "method": {"name": "the dielectric response, starting from the crystal as relaxed in BLYP", "program": "our DFT code", "run_in": "BLYP", "as_run": ["Our DFT code calculated the response to a field and the vibrations at Γ by perturbation theory in BLYP, for the relaxed crystal."], "by_quantity": ["birefringence: BLYP, of the electrons alone, at long wavelengths; in size", "refractive index: BLYP, of the electrons alone, at long wavelengths"], "in_general": "Perturbation theory gives the electronic permittivity and, except in most magnets, the Born charges. Where it can't take the ground state's functional, another stands in. Harmonic vibrations give the ions' part. Against measurements, r²SCAN's electronic permittivity was typically 5% off (HSE06's 2%), at worst 31% high or 66% low, and the top frequency 3%. Across 120 crystals, r²SCAN's static permittivity was typically 4% off below 20, and 21% above. Our DFT code gives the electrons' response and force constants. A repeat uses VASP. Our own scripts take slopes where runs give only forces or Berry phases, impose symmetry and sum rules, find the modes, and apply Gonze and Lee's formulas.", "caveats": ["In our tests r²SCAN's ε∞ was 7% above measurement in GaAs, but 29% in Cu₂O, whose band edge has d states."]}, "notes": ["Our DFT code calculated the response to a field and the vibrations at Γ by perturbation theory in BLYP, for the relaxed crystal."], "caution": "Some of these results are doubtful; see the notes after them.", "structure": {"cell": {"a": 14.293, "b": 3.951, "c": 11.759}, "sites": [["Sb", "4c", 0.0455, 0.25, 0.1676], ["Sb", "4c", 0.3814, 0.25, 0.9651], ["S", "4c", 0.0398, 0.25, 0.6214], ["S", "4c", 0.1757, 0.25, 0.3178], ["S", "4c", 0.3817, 0.25, 0.5574]], "relaxed_in": "BLYP", "starting_structure": "a measured one from the Crystallography Open Database"}, "values": {"electronic_permittivity": 7.49, "static_permittivity": null, "refractive_index": 2.737, "birefringence": 1.213, "lowest_optical_vibration_at_Γ_in_cm⁻¹": -8, "highest_vibration_at_Γ_without_the_longitudinal_shift_in_cm⁻¹": 327, "highest_vibration_at_Γ_with_the_longitudinal_shift_in_cm⁻¹": 329}, "notes_on_the_results": {"notes": ["Electronic permittivity ε∞, with the ions held: 4.10 along a, 10.47 along b and 7.91 along c, with a mean of 7.49. Well below the gap and above the vibrations, the mean gives a refractive index of 2.737, and the birefringence is 1.213. In BLYP, whose gaps are usually too narrow, the least direct gap is only 1.39 eV, so the index and the figures that follow from it may be too large. In our tests r²SCAN's ε∞ was 7% above measurement in GaAs, but 29% in Cu₂O, whose band edge has d states.", "Born charges in e, as means over directions: Sb1 +3.30 (principal values +0.61, +4.65 and +4.65), Sb2 +3.51 (principal values +1.24, +3.11 and +6.16), S1 −2.19 (principal values −3.26, −2.55 and −0.75), S2 −2.30 (principal values −3.42, −2.98 and −0.50), S3 −2.32 (principal values −4.14, −2.18 and −0.65).", "The static permittivity is too unsure to count as a result. A polar vibration, at 10 cm⁻¹, is too near zero to tell whether the crystal would distort, since for such a vibration a real frequency under 20 cm⁻¹ can't be told from an imaginary one. As calculated, the static permittivity would be 5.74 along a, 102 along b and 39.1 along c, with a mean of 48.9.", "Optical vibrations at Γ, without the longitudinal shift, run from 8i to 327 cm⁻¹, and number 57. The lowest one's kinetic energy is 73% Sb and 27% S, and the highest one's 78% S and 22% Sb. With the field that a long polar wave brings, the highest frequency in any direction is 329 cm⁻¹.", "By site, the lowest vibration's kinetic energy is 40% Sb2 and 33% Sb1."], "on_the_method": {"caveats": ["In BLYP, whose gaps are usually too narrow, the least direct gap is only 1.39 eV, so the index and the figures that follow from it may be too large.", "The static permittivity is too unsure to count as a result. A polar vibration, at 10 cm⁻¹, is too near zero to tell whether the crystal would distort, since for such a vibration a real frequency under 20 cm⁻¹ can't be told from an imaginary one.", "Its layers, chains or molecules are all but unbound in this functional, so its volume probably depends on where the relaxation stopped."]}}, "run_times": {"this_calculation": ["Our DFT code, BLYP DFPT Γ-point phonons, permittivity and Born charges with their ground state (20 atoms, 40 k-points, 336-point k-mesh for the field's response in a reduced basis): 20 min on 16 vCPUs (Intel Xeon)."]}}